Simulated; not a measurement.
{"conductor": "Mo (bcc)", "grain_boundary": "asymmetric 46.8° boundary (1 -12 8)/(14 -3 2) (Σ19)", "series": ["Asymmetric high-angle grain boundaries in Mo (bcc)", "The asymmetric 46.8° boundary (1 -12 8)/(14 -3 2) (Σ19) in cubic conductors"], "method_of_the_energies": "Plane-wave PAW DFT in our DFT code, at 0 K, without vibrations or spin–orbit coupling. The periodic cell has 274 atoms, and two boundaries about 15 Å apart, which an inversion makes alike. r²SCAN relaxed its atoms (to 0.015 eV/Å, on a coarser mesh, and without the program's test for saddles) and its third vector. The energies are single points on a mesh of 16 k-points in the whole zone, in a single layer along the normal, with a Gaussian smearing of 0.15 eV extrapolated to none, and with the search for lower electronic states on. Those in PBEsol and RPBE are on r²SCAN's structures, scaled evenly to each method's own bulk volume. The plane waves fade out smoothly around 450 eV in r²SCAN, 450 eV in PBEsol and 450 eV in RPBE. The boundary's energy is the excess over the perfect crystal, on the same k-points in the plane, so that much of their error cancels.", "method_of_the_resistance": "Landauer transmission at zero bias between two semi-infinite perfect crystals, from plane-wave PAW DFT in our DFT code, in r²SCAN, PBEsol and LAK (the meta-GGA of Lebeda, Aschebrock and Kümmel), all on one structure. The junction's potential comes from a slab of 413 atoms, with about 15 Å or more of each crystal, k-points that span 38 Å or more, a Gaussian smearing of 0.1 eV and no search for lower electronic states. Each crystal's potential comes from a bulk run of its own. The plane waves fade out smoothly around 450 eV in r²SCAN, 300 eV in PBEsol and 570 eV in LAK. The conductance per area, G, is averaged over the electrons' energies at 300 K, with the atoms at rest, and is summed over 42 inequivalent k-points in r²SCAN, on a fixed mesh of 10×8. With G₁ and G₂ the perfect crystals' ballistic conductances, the specific resistance is 1/G − (1/G₁ + 1/G₂)/2, a formula that takes the arriving electrons' directions to be randomised. 1 fΩ m² is 10⁻¹⁵ Ω m². The junction is one boundary of the periodic cell, cut midway to the next on each side, and not relaxed again. The program's second, refined self-consistent run was left out.", "structure_found_by": "Learned potentials only proposed the structures. 2 independent searches, and one more from their best, made 2,392 trials on the learned NEP89 and PET-MAD-XS, many with annealing, that varied the grains' slide and the boundary's number of atoms. The learned PET-MAD ranked the best. r²SCAN relaxed 5 candidates, and this is the lowest that ended soundly, as the relaxation's mesh ranked them. No larger repeat was tried, and the search kept the boundary to a layer about 10 Å thick.", "tests": "These tests began from our usual meshes, which have a single layer of k-points along the normal. We tested one randomly drawn high-angle boundary in each of nine conductors, in r²SCAN. Grains about 1.7 times as thick changed the energy by at most 3%. Outside MoSi2, they changed the resistance by 4% in Cu and by under 2% in the rest. In six, 18 Å of each crystal in place of 11, and a finer sum over k-points, each changed the resistance by under 1%. MoSi2's changed by 7% with a longer slab and by 2% with a finer sum. Searches twice as long, from other seeds, changed the energy by at most 1.9% for eight boundaries in elemental metals and eight in compounds, but two of their resistances by 5 and 9%. For one boundary each in CoAl, RhAl, IrAl, NiSi and NiSi2, 22 Å of each crystal in place of 15 changed the resistance by at most 0.4%, though a crystal's potential had strayed by up to 0.5 eV. On 15 ordered grain boundaries in 11 conductors, 25 Å of each crystal in the slab changed the resistance by at most 0.5%. As a second code, SIESTA with TBtrans repeated 21 of our smaller general boundaries and faults in PBEsol, on the same structures and by the same formula. Of those, 9 had guests, and all were drawn at random. Our DFT code's whole resistance differed from SIESTA's by a median 0.9%, and by at most 19%.", "lab_check": "This method missed its lab check. As a share of what measured polycrystals show for each boundary crossed, which is itself uncertain by up to twofold, the median resistance of three to five clean general boundaries was about 110% in Al, 30% in Cu and 30% in Ni. Against less certain measurements it was about 110% in Ag, 50% in Au and 90% in Mo. In Zn the search gave too few boundaries to compare. Earlier studies by this method missed too, as real boundaries in bulk metals resisted more than the calculated ones. These energies haven't been compared with measurements.", "geometry": {"chosen": "At random, from the boundaries with unlike planes on the two sides that fit a small periodic cell, are turned by over 15° and lie over 10° from a symmetric one, leaving out those near Σ3 to Σ11. It stands for a general boundary, but isn't a draw from a real film's.", "lower grain": {"plane": "(1 -12 8)", "along_x": "[0 -2 -3]"}, "upper grain": {"plane": "(14 -3 2)", "along_x": "[0 -2 -3]"}, "disorientation_deg": 46.8, "that_smallest_equivalent_rotation's_axis_from_the_boundary's_normal_deg": 41, "sigma": 19, "largest_strain_of_either_grain_in_the_plane_percent": 0.0, "r²SCAN_lattice_constants_A": [3.151, 3.151, 3.151]}, "energy_J_m2": {"r²SCAN": 2.3, "PBEsol": 2.24, "RPBE": 2.06}, "resistance": {"r²SCAN": {"specific_resistance_fOhm_m2": 0.949, "conductance_per_fOhm_m2": 0.5638, "perfect_crystal's_ballistic_conductance_per_fOhm_m2": {"lower grain": 1.19, "upper grain": 1.24}, "percent_of_channels_reflected": {"lower grain": 52.6, "upper grain": 54.4}, "percent_that_must_reflect_for_want_of_a_channel_at_the_same_wavevector_of_this_cell": {"lower grain": 2.0, "upper grain": 6.0}, "change_in_the_resistance_on_every_other_k_point_percent": -0.8}, "PBEsol": {"specific_resistance_fOhm_m2": 0.909, "conductance_per_fOhm_m2": 0.5863, "perfect_crystal's_ballistic_conductance_per_fOhm_m2": {"lower grain": 1.23, "upper grain": 1.28}, "percent_of_channels_reflected": {"lower grain": 52.5, "upper grain": 54.1}, "percent_that_must_reflect_for_want_of_a_channel_at_the_same_wavevector_of_this_cell": {"lower grain": 2.0, "upper grain": 5.0}, "change_in_the_resistance_on_every_other_k_point_percent": -1.6}, "LAK": {"specific_resistance_fOhm_m2": 1.0, "conductance_per_fOhm_m2": 0.5385, "perfect_crystal's_ballistic_conductance_per_fOhm_m2": {"lower grain": 1.15, "upper grain": 1.19}, "percent_of_channels_reflected": {"lower grain": 53.0, "upper grain": 54.8}, "percent_that_must_reflect_for_want_of_a_channel_at_the_same_wavevector_of_this_cell": {"lower grain": 2.0, "upper grain": 6.0}, "change_in_the_resistance_on_every_other_k_point_percent": 0.1}}, "its_range_across_methods_as_percent_of_their_mean": 9.6, "resistivity_that_one_such_boundary_across_a_line_every_10_nm_would_add_uOhm_cm": {"r²SCAN": 9.49, "PBEsol": 9.09, "LAK": 10.0}, "resistance_over_that_of_a_wall_that_scatters_every_electron_at_random": {"r²SCAN": 1.2, "PBEsol": 1.1, "LAK": 1.2}, "copper_by_the_same_methods": {"of": "the same boundary", "specific_resistance_fOhm_m2": {"r²SCAN": 0.124, "PBEsol": 0.124, "LAK": 0.128}, "this_one's_over_that": {"r²SCAN": 7.7, "PBEsol": 7.3, "LAK": 7.8}}, "another_form_of_this_boundary": {"about": "In r²SCAN, the next form, as the relaxation's mesh ranked them.", "energy_J_m2": 2.3, "specific_resistance_fOhm_m2": 0.933}, "the_boundary": {"about": "In r²SCAN, against the perfect crystal with as many atoms. An atom is disturbed if its dozen or so nearest neighbours lie, as a root mean square, over 0.27 Å from their places on either side.", "repeat's_area_A2": 143.5, "excess_volume_A3_per_A2": 0.26, "disturbed_atoms_per_nm2": 33.4, "thickness_of_their_layer_A": 6.1, "change_in_pairs_within_3.8_A_per_nm2": {"Mo–Mo": -9.1}, "shortest_distances_A": {"Mo–Mo": {"here": 2.41, "in_the_bulk": 2.73}}, "roomiest_hole's_distance_to_its_atoms_A": {"here": 2.21, "in_the_bulk": 1.76}}, "structure": {"repeat_in_the_plane_A": [[11.3603, 0.0, 0.0], [-4.3693, 12.6334, 0.0]], "lower_crystal": {"fills_the_heights_below_A": 0.0, "vectors_A": [[11.3603, 0.0, 0.0], [-4.3693, 12.6334, 0.0], [2.1847, -4.7451, 0.109]], "atoms_A": [["Mo", 8.083, 8.689, -0.054]]}, "atoms_between_A": [["Mo", -1.1, 3.951, 0.041], ["Mo", -3.279, 11.835, 0.166], ["Mo", -1.089, 7.096, 0.281], ["Mo", 1.105, 2.346, 0.413], ["Mo", -1.1, 10.237, 0.503], ["Mo", 1.09, 5.495, 0.607], ["Mo", 3.284, 0.748, 0.743], ["Mo", 1.076, 8.637, 0.819], ["Mo", 3.285, 3.886, 0.948], ["Mo", 1.08, 11.779, 1.027], ["Mo", 3.273, 7.025, 1.148], ["Mo", 5.469, 2.29, 1.28], ["Mo", 3.247, 10.168, 1.326], ["Mo", 5.46, 5.415, 1.471], ["Mo", 7.635, 0.673, 1.566], ["Mo", 5.456, 8.551, 1.664], ["Mo", 7.649, 3.815, 1.78], ["Mo", 5.454, 11.705, 1.854], ["Mo", 7.671, 6.96, 2.022], ["Mo", 9.837, 2.221, 2.112], ["Mo", 7.653, 10.104, 2.226], ["Mo", -1.535, 5.375, 2.313], ["Mo", 0.692, 0.637, 2.489], ["Mo", -1.527, 8.523, 2.612], ["Mo", 0.641, 3.761, 2.643], ["Mo", -1.532, 11.68, 2.816], ["Mo", 0.62, 6.925, 2.895], ["Mo", 2.854, 2.158, 3.087], ["Mo", 0.615, 10.055, 3.109], ["Mo", 2.841, 5.312, 3.208], ["Mo", 5.023, 0.609, 3.341], ["Mo", 2.783, 8.446, 3.413], ["Mo", 2.794, 11.584, 3.587], ["Mo", 5.012, 3.713, 3.588], ["Mo", 5.048, 6.798, 3.759], ["Mo", 4.983, 9.923, 3.853], ["Mo", 7.235, 2.08, 3.878], ["Mo", 7.233, 5.237, 4.013], ["Mo", 9.428, 0.45, 4.094], ["Mo", 7.238, 8.341, 4.28], ["Mo", 9.392, 3.603, 4.373], ["Mo", 7.228, 11.492, 4.393], ["Mo", -1.966, 6.818, 4.786], ["Mo", 0.22, 2.027, 4.822], ["Mo", 0.101, 5.163, 4.838], ["Mo", -1.991, 10.007, 4.966], ["Mo", 2.355, 3.653, 5.213], ["Mo", 0.225, 11.66, 5.293], ["Mo", 0.141, 8.334, 5.316], ["Mo", 2.346, 0.554, 5.38], ["Mo", 2.421, 6.776, 5.423], ["Mo", 2.24, 9.877, 5.715], ["Mo", 4.701, 2.059, 5.793], ["Mo", 4.567, 8.122, 5.92], ["Mo", 4.547, 11.368, 5.939], ["Mo", 6.817, 0.377, 5.941], ["Mo", 6.909, 3.723, 6.005], ["Mo", 4.566, 5.102, 6.008], ["Mo", 9.16, 1.715, 6.398], ["Mo", 6.653, 9.636, 6.412], ["Mo", 7.353, 6.506, 6.48], ["Mo", 6.894, 12.213, 6.887], ["Mo", 1.156, 5.465, 7.094], ["Mo", 9.734, 4.133, 7.149], ["Mo", -2.574, 8.644, 7.272], ["Mo", -0.298, 10.441, 7.329], ["Mo", 2.857, 3.058, 7.609], ["Mo", 4.119, 9.842, 7.794], ["Mo", 1.6, 8.16, 7.84], ["Mo", 0.272, 1.757, 7.853], ["Mo", 7.076, 2.226, 7.931], ["Mo", 4.483, 0.526, 8.015], ["Mo", -1.175, 6.51, 8.092], ["Mo", 5.832, 7.405, 8.203], ["Mo", 4.575, 12.506, 8.463], ["Mo", -2.443, 11.565, 8.482], ["Mo", 3.314, 5.698, 8.484], ["Mo", 7.553, 4.824, 8.644], ["Mo", 1.908, 10.721, 8.85], ["Mo", 0.628, 3.987, 9.032], ["Mo", 4.953, 3.135, 9.085], ["Mo", 6.387, 9.907, 9.095], ["Mo", -0.655, 8.933, 9.286], ["Mo", 9.363, 2.331, 9.388], ["Mo", 2.386, 1.387, 9.548], ["Mo", 3.674, 8.146, 9.568], ["Mo", 8.055, 7.304, 9.621], ["Mo", 6.7, 0.544, 9.808], ["Mo", 1.07, 6.471, 9.933], ["Mo", 6.767, 12.421, 9.953], ["Mo", 5.421, 5.611, 10.133], ["Mo", -0.259, 11.5, 10.189], ["Mo", -1.597, 4.796, 10.294], ["Mo", 4.123, 10.72, 10.538], ["Mo", 2.826, 3.935, 10.586], ["Mo", -2.857, 9.82, 10.61], ["Mo", 7.159, 3.092, 10.791], ["Mo", 1.503, 8.986, 10.903], ["Mo", 0.183, 2.259, 10.991], ["Mo", 5.885, 8.149, 11.158], ["Mo", 4.547, 1.388, 11.171], ["Mo", -1.124, 7.275, 11.287], ["Mo", 8.935, 0.562, 11.451], ["Mo", 3.25, 6.437, 11.562], ["Mo", -2.426, 12.335, 11.607], ["Mo", 7.61, 5.595, 11.731], ["Mo", 1.919, 11.498, 11.873], ["Mo", 0.623, 4.757, 11.99], ["Mo", 6.318, 10.66, 12.073], ["Mo", 4.994, 3.897, 12.181], ["Mo", -0.69, 9.791, 12.282], ["Mo", 9.356, 3.069, 12.405], ["Mo", 3.685, 8.959, 12.548], ["Mo", 2.373, 2.204, 12.607], ["Mo", 8.057, 8.102, 12.711], ["Mo", 6.737, 1.364, 12.833], ["Mo", 1.056, 7.251, 12.963], ["Mo", 11.116, 0.523, 13.042], ["Mo", 5.435, 6.403, 13.176], ["Mo", -0.258, 12.302, 13.264], ["Mo", -1.565, 5.558, 13.365], ["Mo", 4.123, 11.467, 13.518], ["Mo", 2.807, 4.713, 13.619], ["Mo", -2.87, 10.609, 13.687], ["Mo", 7.176, 3.869, 13.82], ["Mo", 1.495, 9.768, 13.942], ["Mo", 0.191, 3.024, 14.042], ["Mo", 5.87, 8.924, 14.16], ["Mo", 4.552, 2.175, 14.249], ["Mo", -1.123, 8.068, 14.357], ["Mo", 8.926, 1.34, 14.479], ["Mo", 3.245, 7.226, 14.601], ["Mo", 1.935, 0.484, 14.687], ["Mo", 7.613, 6.377, 14.782], ["Mo", 1.93, 12.272, 14.916], ["Mo", 0.627, 5.536, 15.033], ["Mo", 6.304, 11.432, 15.127]], "upper_crystal": {"fills_the_heights_above_A": 15.184, "vectors_A": [[-11.3603, 0.0, 0.0], [4.3693, -12.6334, 0.0], [-5.6801, 5.8936, 0.109]], "atoms_A": [["Mo", 4.992, 4.687, 15.239]]}}, "run_times": ["r²SCAN relaxation of the bulk, in our DFT code (1 atoms): 6 s on 16 vCPUs (AMD EPYC).", "search for the boundary's low forms, on the learned potentials NEP89, PET-MAD-XS and PET-MAD, 3 runs: 2,294 to 2,395 s each on 32 vCPUs (AMD EPYC).", "r²SCAN relaxation of a form of the boundary, in our DFT code, 5 runs (272 to 275 atoms): 20 to 23 s each on one H100.", "r²SCAN single points of the grains' perfect crystals, in our DFT code, 2 runs (1 atoms): 16 to 35 s each on 16 vCPUs (AMD EPYC, Intel Xeon).", "r²SCAN single point of the bicrystal, in our DFT code, 2 runs (274 atoms): 189 to 190 s each on one H100.", "PBEsol relaxation of the bulk, in our DFT code (1 atoms): 7 s on 16 vCPUs (AMD EPYC).", "PBEsol single point of the bicrystal, in our DFT code (274 atoms): 92 s on one H100.", "PBEsol single points of the grains' perfect crystals, in our DFT code (1 atoms): 40 s on 16 vCPUs (Intel Xeon 6975P-C).", "RPBE relaxation of the bulk, in our DFT code (1 atoms): 9 s on 16 vCPUs (AMD EPYC).", "RPBE single point of the bicrystal, in our DFT code (274 atoms): 81 s on one H100.", "RPBE single points of the grains' perfect crystals, in our DFT code (1 atoms): 43 s on 16 vCPUs (Intel Xeon Platinum 8488C).", "r²SCAN transmission in our DFT code, 2 runs (413 atoms): 680 to 687 s each on one H100.", "PBEsol transmission in our DFT code (413 atoms): 404 s on one H100.", "LAK transmission in our DFT code (413 atoms): 1,088 s on one H100."]}